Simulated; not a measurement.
{"formula": "LaRhPd2Al4", "space_group": "R-3m", "property": "plasma frequency and Fermi velocity", "method": {"name": "r²SCAN", "program": "The DFT code and BoltzTraP2 26.3.1", "known_error": "In our tests on 28 metals, its plasma frequencies missed the measured ones by 13% in the median and were mostly too high, most of all in the magnets Fe and FeSn, at 1.7 and 2.6 times the measured."}, "notes": ["BoltzTraP2 interpolated the bands from 169 irreducible k-points. The sums over the Fermi surface are at 300 K, without spin–orbit coupling. The plasma frequency is Drude's, unscreened. All electrons are taken to have one mean free path λ, which isn't calculated. Correlations that make electrons heavier are left out."], "structure": {"cell": {"a": 4.239, "c": 27.795}, "sites": [["La", "3a", 0, 0, 0], ["Rh", "3b", 0, 0, 0.5], ["Pd", "6c", 0, 0, 0.2296], ["Al", "6c", 0, 0, 0.1352], ["Al", "6c", 0, 0, 0.4088]], "relaxed_in": "r²SCAN", "starting_structure": "a calculated one from the Alexandria database"}, "values": {"plasma_frequency_eV": 4.22, "rms_fermi_velocity_1e5_m_per_s": 5.49, "resistivity_times_mean_free_path_1e-16_ohm_m2": 16.0, "lowest_plasma_frequency_eV": 3.04, "highest_plasma_frequency_eV": 4.7, "resistivity_times_mean_free_path_along_best_axis_1e-16_ohm_m2": 13.5, "resistivity_times_mean_free_path_along_worst_axis_1e-16_ohm_m2": 25.3}, "ground_state": {"method": "r²SCAN", "program": "dft", "energy_above_hull_meV_per_atom": 89, "magnetic_order": "none"}, "notes_on_the_results": {"notes": ["The plasma frequency is 4.70 eV in the ab plane and 3.04 along c, with a root mean square of 4.22. On their own k-mesh, these sums have 0.41 states per eV and atom at the Fermi level.", "The resistivity times λ is 13.5 × 10⁻¹⁶ Ω m² in the ab plane and 25.3 along c, with a harmonic mean of 16.0."]}, "run_times": {"this_property": ["r²SCAN single point with band energies (8 atoms, 392 k-points, bands at 66 k-points): 10 s on 4 vCPUs (AMD EPYC).", "r²SCAN single point with band energies, 2 runs (8 atoms, 392 k-points): 9 s (bands at 169 k-points) and 11 s (bands at 320 k-points) on 16 vCPUs (AMD EPYC).", "BoltzTraP2, band interpolation and Boltzmann transport, 2 runs (8 atoms, 6 bands): 6 s (66 irreducible k-points) and 7 s (169 irreducible k-points) on 4 vCPUs (Intel Xeon).", "Together these used 6.9 vCPU-minutes."]}}